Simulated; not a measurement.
{"formula": "Ba3Pt2", "space_group": "R-3m", "property": "relaxed structure and formation energy", "method": {"name": "r²SCAN+rVV10", "program": "our DFT code", "known_error": "On layered crystals in our tests, it missed measured formation enthalpies by 0.08 eV per atom and volumes by 1.9% on average. Its competing phases and elements may have used any of our builds. Put on one zero, their energies agreed within 0.13 meV per atom in nine of ten, but about one magnetic run in fifty ended in another state."}, "notes": ["A learned potential took the relaxation's first steps, and DFT finished it. No distortion of lower symmetry was looked for, except any that an order of spins or orbitals brings, so the crystal may be unstable against one.", "The values with spin–orbit coupling rest on a further run, with no atom moved. All the others leave it out. In our tests on six compounds, our DFT code and VASP differed by 0.01 eV per atom on average in the coupling's effect on the formation energy.", "The hull is built from a list of measured and predicted phases of these elements, in the same method. Most of those were relaxed by a learned potential and then loosely by DFT, which in a few left the potential's cell as it was.", "In our tests the cohesive energies of 22 transition metals missed by 0.4 eV per atom on average, and a compound carries its elements' errors in proportion.", "The states at the Fermi level are averaged over about 0.1 eV.", "A label such as Ba1 counts that element's sites, in the structure's order.", "The formation energy is relative to bcc Ba and fcc Pt."], "values": {"formation_energy_eV_per_atom": -0.696, "energy_above_hull_meV_per_atom": 47, "cohesive_energy_eV_per_atom": 4.48, "band_gap_eV": 0.0, "states_at_fermi_level_per_eV_per_atom": 0.35, "unenhanced_sommerfeld_coefficient_mJ_per_K2_per_mol_of_atoms": 0.83, "density_g_per_cm3": 6.7, "volume_Å3_per_atom": 39.78, "magnetic_order": "none", "formation_energy_with_spin_orbit_eV_per_atom": -0.627, "band_gap_with_spin_orbit_eV": 0.0, "states_at_fermi_level_with_spin_orbit_per_eV_per_atom": 0.36, "dimensions_of_bonding": 2, "is_polar": false, "nearest_neighbours_Å": {"Ba–Pt": 3.06}, "neighbours": {"Ba1": "6 Pt at 3.22 Å [octahedron]", "Ba2": "3 Pt at 3.06 Å", "Pt": "6 Ba (3 at 3.06 and 3 at 3.22 Å) [octahedron, angles 88 to 95°]"}, "lowest_mixture_of_other_formulas": [{"formula": "Ba5Pt4", "space_group": "Pnma", "share_of_atoms": 0.6, "formation_energy_eV_per_atom": -0.791, "structure_is_by_analogy": true}, {"formula": "Ba2Pt", "space_group": "R-3m", "share_of_atoms": 0.4, "formation_energy_eV_per_atom": -0.668, "structure_is_from": "Alexandria"}], "energy_above_that_mixture_meV_per_atom": 46}, "structure": {"cell": {"a": 4.519, "c": 33.734}, "sites": [["Ba", "3a", 0, 0, 0], ["Ba", "6c", 0, 0, 0.2301], ["Pt", "6c", 0, 0, 0.3892]], "relaxed_in": "r²SCAN+rVV10", "before_relaxation": {"source": "a calculated one from the Alexandria database", "space_group": "R-3m", "cell": {"a": 4.623, "c": 33.741}, "sites": [["Ba", "3a", 0, 0, 0], ["Ba", "6c", 0, 0, 0.2292], ["Pt", "6c", 0, 0, 0.3902]]}}, "notes_on_the_results": {"notes": ["The strongest bonds, judged by their lengths, form layers, and the shortest contact between those is Ba–Ba at 5.01 Å.", "The crystal lies 47 meV per atom above another structure of this formula, one built by analogy with a form of Sr₃Pt₂, in space group R-3. That structure has a formation energy of −0.743 eV per atom and 33.0 Å³ per atom, and is listed with 15 atoms in its primitive cell. On its own mesh of k-points, that structure's gap is zero in r²SCAN+rVV10.", "No lower state came from starting with parallel spins."]}, "run_times": {"relaxation_and_ground_state": ["The learned potential PET-MAD, first guess at the structure, which DFT may not use (5 atoms): 9 s on 4 vCPUs (Intel Xeon).", "Our DFT code, r²SCAN+rVV10 single point, 4 runs (5 atoms): from 7 s (200 k-points, light settings) to 12 s (200 k-points, spin-polarised, light settings) on 4 vCPUs, summing to 40 s.", "Our DFT code, r²SCAN+rVV10 relaxation, 2 runs (5 atoms): 9 s (242 k-points, 6 steps) and 12 s (578 k-points, 4 steps) on 16 vCPUs.", "Our DFT code, r²SCAN+rVV10 single point with band energies (5 atoms, 338 k-points, bands at 126 k-points): 5 s on 16 vCPUs (AMD EPYC).", "Our DFT code, r²SCAN+rVV10 single point with density of states (5 atoms, 100 k-points, 800-point k-mesh for the density of states): 16 s on 4 vCPUs (AMD EPYC).", "Our DFT code, r²SCAN+rVV10+SOC single point with density of states (5 atoms, 100 k-points, 800-point k-mesh for the density of states): 10 s on 16 vCPUs (AMD EPYC).", "Together these used 14 vCPU-minutes."]}}